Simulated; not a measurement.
{"formula": "BaMnO2Cl", "space_group": "Cmcm", "property": "electric field gradients and quadrupole couplings", "method": {"name": "r²SCAN+U (U = 1.7 eV on Mn)", "program": "dft", "known_error": "In our tests on 74 crystals, none a known magnet or with a U, 83 quadrupole couplings lay typically 10% from the measured ones, but small ones can be far off, and in four salts with nearly degenerate d orbitals Fe's Mössbauer splittings were mostly 1.6 to 3 times too large."}, "notes": ["The gradients are for atoms at rest. Vzz is the tensor's principal value of largest size. A coupling is the size of eQVzz/h, for the isotope's tabulated quadrupole moment Q (Stone, IAEA, INDC(NDS)-0833, 2021).", "The gradients are those of the magnetic state, whose order, uneven filling of the orbitals or slight distortion can give a site a gradient or an asymmetry that the structure's symmetry forbids. Where it makes a site's atoms differ, the largest is given. An NQR line leaves out the hyperfine field of that order, which would split it.", "The remaining notes are on the crystal's structure and ground state.", "In our tests on oxides, the gap in r²SCAN with a U missed measured ones by 0.5 eV on average, and was about as often too wide as too narrow.", "r²SCAN+U can choose the wrong magnetic order, or give one to a crystal that really has none."], "caution": "Some of these results are doubtful; see the notes after them.", "values": {"sites": {"Ba": {"Vzz_1e21_V_per_m2": -4.3, "asymmetry": 0.94, "isotope": "137Ba", "quadrupole_coupling_size_MHz": 24.5, "highest_NQR_line_MHz": 14.0}, "Mn": {"Vzz_1e21_V_per_m2": 10.9, "asymmetry": 0.15, "isotope": "55Mn", "quadrupole_coupling_size_MHz": 87.3, "highest_NQR_line_MHz": 26.1}, "O": {"Vzz_1e21_V_per_m2": -3.14, "asymmetry": 0.44, "isotope": "17O", "quadrupole_coupling_size_MHz": 1.95, "highest_NQR_line_MHz": 0.564}, "Cl": {"Vzz_1e21_V_per_m2": 0.97, "asymmetry": 0.06, "Vzz_axis": "along b (towards a neighbouring Mn)", "isotope": "35Cl", "quadrupole_coupling_size_MHz": 1.92, "highest_NQR_line_MHz": 0.96}}}, "structure": {"cell": {"a": 5.96, "b": 12.606, "c": 5.507}, "sites": [["Ba", "4c", 0, 0.1261, 0.25], ["Mn", "4c", 0, 0.4963, 0.25], ["O", "8e", 0.2836, 0, 0], ["Cl", "4c", 0, 0.735, 0.25]], "relaxed_in": "r²SCAN+U (U = 1.7 eV on Mn)", "starting_structure": "a calculated one from the Alexandria database"}, "ground_state": {"method": "r²SCAN+U", "program": "dft", "energy_above_hull_meV_per_atom": 0, "magnetic_order": "antiferromagnetic"}, "notes_on_the_results": {"notes": ["By Löwdin's projections, Cl's p orbital along the axis of Vzz holds 1.84 electrons, and the two across it 1.85 each on average. These counts move charge from anions to cations, so they compare only between sites with like neighbours, and to about 0.03 electron. In our tests an imbalance of under 0.2 electron followed the gradient poorly.", "Where the asymmetry is near 1, Vzz's sign and axis say little.", "The remaining notes are on the crystal's structure and ground state.", "The electrons with a U may settle in several states, and this is the lowest that a search found in this cell."]}, "run_times": {"this_property": ["r²SCAN+U single point with electric field gradients (10 atoms, 200 k-points, spin-polarised): 2.1 min on 4 vCPUs (Intel Xeon).", "r²SCAN+U single point (10 atoms, 200 k-points, spin-polarised): 68 s on 4 vCPUs (Intel Xeon).", "Together these used 13 vCPU-minutes."]}}